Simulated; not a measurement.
{"formula": "SnVSe2", "space_group": "P-6m2", "property": "magnetic moments under pressure", "method": {"name": "r²SCAN, from cells of slightly less and more volume with the shape and atoms relaxed, at 0 K", "program": "dft", "known_error": "In our tests of r²SCAN on three strongly magnetic metals, the net moment's fall with pressure was within 12% of the measured one in two of them, but three times too small in YFe₂, and in 29 crystals whose d ln m/d ln V was 1 or more, another meta-GGA found no magnetic order in half, and typically differed by a factor of two in the rest."}, "notes": ["The values leave out spin–orbit coupling.", "The remaining notes are on the crystal's structure and ground state.", "Without a U, r²SCAN can turn an insulating sulfide or selenide with moments into a metal, as r²SCAN did GaV₄S₈ in our tests, though most such metals had no gap in HSE06 either.", "r²SCAN can give a metal moments that are too large, or that the real one lacks, and can choose the wrong order."], "caution": "The crystal's structure or ground state is in some doubt; see the notes after the results.", "structure": {"cell": {"a": 3.409, "c": 8.969}, "sites": [["Sn", "1a", 0, 0, 0], ["V", "1d", "1/3", "2/3", 0.5], ["Se", "2g", 0, 0, 0.3284]], "relaxed_in": "r²SCAN", "starting_structure": "a calculated one from the Alexandria database"}, "values": {"log_moment_slope_with_log_volume": 2.28, "hydrostatic_bulk_modulus_GPa": 52.4}, "ground_state": {"method": "r²SCAN", "program": "dft", "energy_above_hull_meV_per_atom": 134, "magnetic_order": "antiferromagnetic"}, "notes_on_the_results": {"notes": ["With 2% less and more volume (steps of 0.02 in ln V), and the shape and atoms relaxed, in the same magnetic order, the pressure changes by +1.11 and −0.98 GPa, which is a bulk modulus of 52.4 GPa. Each 1% of volume changes a by 0.37% and c by 0.27%.", "The integral of the spin density's size, which is 0.40 μB per atom, changes by −4.69% when squeezed and by +4.43% when stretched, so d ln m/d ln V is 2.28.", "The remaining notes are on the crystal's structure and ground state.", "In its magnetic order, a distortion strains the crystal by up to 0.9% and shifts atoms by up to 0.03 Å, which is averaged out in the structure that is given."]}, "run_times": {"this_property": ["r²SCAN relaxation in a fixed cell, 6 runs (8 atoms, 480 k-points, spin-polarised): from 20 s (1 step) to 32 s (4 steps) on 16 vCPUs (AMD EPYC), summing to 2.7 min."]}}